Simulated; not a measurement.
{"material": "amorphous SiO₂/largely crystalline HfO₂ with an oxide layer of 75% Ho and 25% Gd", "family": "dipole layers between amorphous silica and largely crystalline hafnia", "design": {"dopant": "Ho", "codopant": "Gd", "share": 25}, "added_cations_1e14_per_cm2": {"Gd": 1.81, "Ho": 5.44}, "method": "Learned potentials made this structure. NEP89 quenched the two films, and PET-MAD relaxed them, and then, with every mass set to 25 u, melted the middle of the stack at 5000 K, held it at 3200 K for 4.5 ps, cooled it to 1400 K in 9 ps and then to 100 K, and relaxed it. r²SCAN in VASP at 420 eV (PAW, Γ point, dipole correction) then relaxed it for up to 12 steps, towards 0.12 eV/Å. Atoms tagged 0 stayed where the potentials put them, and those tagged 2 moved as one body. A threshold shift is the vacuum step of a blank, which is the same stack with a layer of HfO₂, less this stack's. The learned potential is poor for open 4f shells, so it melted Y in place of Gd, and only the DFT relaxation tells the two apart. There Gd is trivalent, with its 4f electrons held in the core, so their levels are left out of the gap. The learned potential is poor for open 4f shells, so it melted Y in place of Ho, and only the DFT relaxation tells the two apart. There Ho is trivalent, with its 4f electrons held in the core, so their levels are left out of the gap. Our DFT code has no PAW file of Eu, Gd or Yb with 4f in the core, so VASP calculated these cells. The undoped ones are our DFT code's.", "check_against_measurements": "This method missed its check: for six elements, differences between mean shifts were 0.32 V off, where 0.25 was allowed and predicting no change gives 0.44. That supports a large change's direction, and not its size. The other quantities are unchecked. Measured with Gd alone, in other stacks: about −0.35 V from a cap of unknown dose, though +0.11 V without the gate's silicon overlayer (Caraveo-Frescas et al., Applied Physics Letters, 2012). No measured shift was compared for Ho.", "limits": "There is no silicon channel, gate metal or fixed charge, and the layer was put at the interface by hand. The potentials have no explicit long-range electrostatics. PET-MAD's energies favour large dipoles more than r²SCAN's do, so it probably exaggerates differences between layers. The slab's free faces can set its gap. The melt's height is fixed by an assumed volume for each oxide, which the added thickness mostly repeats.", "note": "This is one small glass. Its step scatters from glass to glass by 0.6 to 1.2 V, depending on the layer, so only the mean of many is a prediction. A state's shares are of its weight inside VASP's PAW spheres, and another division would give other shares.", "caution": "Some of these results are doubtful; see the notes after them.", "zero_of_the_shifts": "The blank only adds HfO₂ to HfO₂, which should shift nothing, yet its vacuum step lies 0.26 ± 0.05 V from that of the stack with no layer, for an unknown cause. So the zero of these shifts is unsure by about that much, and those from the blank were mostly more negative than the measured ones. This layer's mean shift is negative from the blank and positive from the stack with no layer, so the calculation doesn't show which way it moves a threshold.", "threshold_shift_of_all_cells_V": {"mean": -0.245, "standard_error": 0.076, "cells": 127, "mean_from_the_stack_with_no_layer": 0.015}, "r2SCAN": {"vacuum_step_hafnia_less_silica_eV": 0.755, "slab_gap_eV": 2.76, "highest_filled_state_shares": {"Si": 0.0, "O": 0.95, "Hf": 0.05, "Ho": 0.0, "Gd": 0.0}, "lowest_empty_state_shares": {"Si": 0.34, "O": 0.6, "Hf": 0.0, "Ho": 0.06, "Gd": 0.0}, "threshold_shift_V": -2.151, "largest_force_left_eV_per_angstrom": 0.683, "dopants": {"Gd": {"effective_coordination_number": 4.58, "oxygen_bond_angstrom": 2.234, "share_of_its_oxygens_on_Si": 0.38, "share_of_its_oxygens_on_Hf": 0.38}, "Ho": {"effective_coordination_number": 5.17, "oxygen_bond_angstrom": 2.243, "share_of_its_oxygens_on_Si": 0.41, "share_of_its_oxygens_on_Hf": 0.48}}, "Si_O_Si_bridges": 42, "oxygens_on_one_Si": 11, "O_O_bonds": 0}, "structure_from_the_learned_potentials": {"cell_angstrom": [10.5, 10.5, 29.0], "elements": "Si O O Si O O O O O O O O O O Si O O O O Si O Si O Si O O O Si O O Si O Si Si O O O O O Si O O Si Si Si Si Si O O O O O O Si Si O O O Si Si Si Si O O O O O O Si Si O O O O Hf O O Hf Hf O O Hf O O O O O Hf Hf O O Hf Hf O O Hf O O O O O Hf O O O Hf Hf Hf O O Hf O O O Hf O O O O O O O O Hf O Hf Hf Hf Hf O O O O O O O O Hf Hf Hf Hf O O O Ho O Ho O Ho Ho O O Gd O O O O Ho Gd O O Ho O O", "tags": "10011111001101001000000010101101100110010001010000011001001111001111100122122122222111111222112121112121222112121222112211221121211122121222111111111111111111111111", "positions_angstrom": [[5.402, 5.286, 9.803], [6.033, 1.217, 6.227], [3.886, 8.082, 8.543], [1.934, 3.504, 13.272], [5.337, 0.176, 15.714], [1.129, 6.139, 11.697], [8.653, 10.098, 10.408], [6.734, 4.567, 10.327], [4.447, 2.524, 7.953], [1.002, 2.716, 5.19], [5.301, 2.218, 11.022], [7.79, 2.63, 11.723], [8.086, 0.843, 7.913], [1.588, 7.924, 9.771], [3.244, 1.565, 8.483], [6.092, 9.52, 7.759], [3.277, 3.074, 12.427], [9.304, 9.105, 7.962], [6.905, 5.936, 5.955], [1.547, 9.244, 5.794], [5.449, 5.414, 8.206], [9.769, 4.477, 8.423], [0.288, 3.91, 7.322], [2.596, 6.413, 5.917], [6.53, 0.357, 12.279], [10.462, 9.365, 5.515], [5.698, 8.469, 12.418], [6.982, 0.121, 6.929], [4.117, 3.11, 16.018], [4.096, 4.428, 10.266], [2.14, 1.703, 5.805], [9.101, 4.904, 11.477], [4.819, 7.11, 11.963], [4.805, 9.402, 8.73], [7.857, 9.764, 5.861], [8.833, 3.42, 9.291], [3.299, 7.643, 11.792], [8.753, 5.523, 7.732], [1.642, 5.239, 5.319], [3.872, 2.965, 10.922], [5.622, 3.816, 6.054], [9.032, 7.354, 5.898], [8.516, 5.862, 6.168], [6.373, 2.02, 12.236], [4.952, 2.414, 6.403], [6.915, 0.199, 16.155], [9.152, 8.893, 6.326], [4.192, 6.049, 5.897], [2.104, 0.169, 5.253], [2.278, 7.878, 5.212], [9.487, 4.816, 5.307], [2.894, 2.062, 9.975], [0.877, 8.548, 12.422], [5.515, 5.344, 6.57], [2.284, 7.912, 8.294], [5.214, 9.719, 10.264], [2.138, 6.531, 7.472], [2.01, 1.713, 7.441], [8.714, 10.233, 8.9], [1.707, 7.643, 11.42], [0.216, 4.932, 11.218], [8.11, 3.866, 10.707], [3.814, 0.082, 8.321], [1.738, 9.137, 7.397], [0.311, 4.969, 9.585], [9.528, 10.268, 13.51], [5.378, 6.754, 10.464], [3.963, 0.104, 12.663], [5.16, 9.944, 11.889], [0.465, 4.179, 5.732], [3.65, 2.209, 5.455], [5.063, 5.904, 12.94], [7.332, 10.113, 23.744], [2.084, 3.102, 23.761], [7.384, 8.436, 19.675], [2.084, 10.106, 23.749], [4.527, 6.599, 23.81], [2.253, 8.373, 19.627], [5.956, 3.102, 22.27], [9.771, 3.106, 23.807], [7.331, 3.109, 23.737], [0.711, 10.107, 22.277], [9.773, 6.609, 23.801], [3.339, 4.94, 17.679], [8.766, 4.735, 18.103], [8.592, 7.556, 18.351], [3.432, 3.278, 19.712], [4.744, 3.316, 18.115], [7.276, 4.645, 19.651], [2.083, 6.609, 23.76], [4.527, 3.097, 23.805], [0.713, 3.108, 22.286], [2.288, 4.984, 19.669], [8.67, 3.046, 20.03], [10.096, 4.857, 21.992], [4.841, 9.984, 18.385], [2.12, 8.354, 21.797], [3.496, 8.511, 17.862], [6.097, 10.14, 20.103], [1.69, 2.224, 14.305], [7.368, 8.356, 21.792], [8.089, 3.364, 16.461], [10.094, 8.358, 21.986], [0.856, 6.546, 20.107], [2.123, 4.859, 21.804], [8.626, 8.357, 23.374], [3.376, 1.349, 23.382], [7.547, 1.335, 19.499], [3.456, 6.651, 19.685], [7.37, 4.864, 21.788], [2.47, 1.393, 19.686], [4.526, 10.099, 23.808], [5.784, 5.129, 18.353], [9.773, 10.107, 23.8], [8.623, 1.357, 23.371], [7.366, 1.358, 21.786], [1.019, 10.186, 20.067], [4.046, 1.354, 18.214], [10.095, 1.36, 21.987], [4.84, 1.35, 21.986], [3.475, 10.05, 19.894], [8.648, 10.083, 19.68], [4.845, 4.853, 21.995], [3.375, 8.349, 23.383], [6.067, 3.042, 20.14], [4.605, 6.724, 17.808], [8.623, 4.857, 23.374], [10.251, 6.587, 18.009], [5.957, 10.103, 22.275], [0.972, 3.157, 20.217], [7.819, 1.49, 15.557], [0.874, 8.231, 18.151], [2.12, 1.362, 21.798], [4.843, 8.351, 21.992], [10.126, 3.207, 16.215], [7.333, 6.608, 23.753], [1.225, 1.71, 18.106], [0.714, 6.608, 22.283], [5.962, 6.603, 22.28], [3.378, 4.85, 23.388], [10.181, 3.12, 18.669], [6.7, 6.566, 20.248], [0.306, 10.1, 15.956], [6.739, 2.848, 17.821], [8.156, 9.181, 12.47], [0.891, 4.785, 18.101], [1.892, 3.807, 16.26], [5.757, 2.574, 13.61], [5.167, 4.758, 14.7], [10.323, 10.221, 18.171], [9.047, 1.577, 18.023], [0.77, 3.678, 12.133], [10.499, 8.439, 14.493], [6.728, 0.298, 17.791], [7.658, 9.325, 15.793], [5.299, 6.572, 15.949], [9.963, 6.836, 16.086], [7.65, 7.139, 15.778], [10.112, 1.234, 14.9], [5.982, 8.198, 18.221], [2.281, 4.702, 14.293], [4.07, 1.359, 14.49], [7.288, 4.752, 15.36], [8.553, 7.621, 13.832]]}, "structure_after_r2SCAN": {"cell_angstrom": [10.5, 10.5, 29.0], "elements": "Si O O Si O O O O O O O O O O Si O O O O Si O Si O Si O O O Si O O Si O Si Si O O O O O Si O O Si Si Si Si Si O O O O O O Si Si O O O Si Si Si Si O O O O O O Si Si O O O O Hf O O Hf Hf O O Hf O O O O O Hf Hf O O Hf Hf O O Hf O O O O O Hf O O O Hf Hf Hf O O Hf O O O Hf O O O O O O O O Hf O Hf Hf Hf Hf O O O O O O O O Hf Hf Hf Hf O O O Ho O Ho O Ho Ho O O Gd O O O O Ho Gd O O Ho O O", "tags": "10011111001101001000000010101101100110010001010000011001001111001111100122122122222111111222112121112121222112121222112211221121211122121222111111111111111111111111", "positions_angstrom": [[5.462, 5.313, 9.795], [6.033, 1.217, 6.227], [3.886, 8.082, 8.543], [1.981, 3.58, 13.147], [5.298, 0.261, 15.49], [0.965, 6.306, 11.714], [8.578, 10.023, 10.434], [6.771, 4.528, 10.265], [4.447, 2.524, 7.953], [1.002, 2.716, 5.19], [5.325, 2.231, 10.892], [7.82, 2.569, 11.64], [8.086, 0.843, 7.913], [1.554, 7.94, 9.728], [3.244, 1.565, 8.483], [6.092, 9.52, 7.759], [3.343, 3.12, 12.357], [9.304, 9.105, 7.962], [6.905, 5.936, 5.955], [1.547, 9.244, 5.794], [5.449, 5.414, 8.206], [9.769, 4.477, 8.423], [0.288, 3.91, 7.322], [2.596, 6.413, 5.917], [6.464, 0.385, 12.257], [10.462, 9.365, 5.515], [5.629, 8.485, 12.433], [6.982, 0.121, 6.929], [4.178, 3.176, 15.784], [4.127, 4.489, 10.237], [2.14, 1.703, 5.805], [9.09, 4.876, 11.46], [4.888, 7.097, 11.871], [4.805, 9.402, 8.73], [7.857, 9.764, 5.861], [8.883, 3.383, 9.268], [3.361, 7.503, 11.582], [8.753, 5.523, 7.732], [1.642, 5.239, 5.319], [3.909, 3.007, 10.851], [5.622, 3.816, 6.054], [9.032, 7.354, 5.898], [8.516, 5.862, 6.168], [6.37, 2.032, 12.135], [4.952, 2.414, 6.403], [6.928, 0.266, 15.76], [9.152, 8.893, 6.326], [4.192, 6.049, 5.897], [2.104, 0.169, 5.253], [2.278, 7.878, 5.212], [9.487, 4.816, 5.307], [2.882, 2.112, 9.95], [1.203, 8.762, 12.371], [5.515, 5.344, 6.57], [2.284, 7.912, 8.294], [5.223, 9.71, 10.25], [2.138, 6.531, 7.472], [2.01, 1.713, 7.441], [8.651, 10.193, 8.928], [1.764, 7.698, 11.358], [0.189, 5.03, 11.191], [8.138, 3.83, 10.671], [3.814, 0.082, 8.321], [1.738, 9.137, 7.397], [0.286, 5.056, 9.56], [9.655, 10.277, 13.298], [5.548, 6.807, 10.392], [3.893, 0.152, 12.544], [5.117, 9.953, 11.863], [0.465, 4.179, 5.732], [3.65, 2.209, 5.455], [5.128, 5.83, 12.759], [7.441, 10.173, 23.357], [2.194, 3.162, 23.374], [7.457, 8.515, 19.303], [2.194, 10.167, 23.362], [4.637, 6.659, 23.423], [2.36, 8.447, 19.266], [6.066, 3.162, 21.882], [9.881, 3.166, 23.42], [7.441, 3.17, 23.35], [0.821, 10.168, 21.89], [9.883, 6.67, 23.414], [3.418, 5.024, 17.379], [8.825, 4.811, 17.791], [8.639, 7.667, 17.914], [3.505, 3.348, 19.376], [4.839, 3.375, 17.836], [7.353, 4.704, 19.302], [2.193, 6.67, 23.372], [4.637, 3.157, 23.418], [0.823, 3.169, 21.899], [2.372, 5.058, 19.323], [8.736, 3.092, 19.659], [10.206, 4.917, 21.605], [4.925, 10.04, 17.997], [2.23, 8.415, 21.41], [3.575, 8.562, 17.495], [6.185, 10.207, 19.712], [1.75, 2.288, 14.156], [7.478, 8.417, 21.405], [8.161, 3.434, 16.158], [10.204, 8.418, 21.599], [0.936, 6.596, 19.748], [2.233, 4.92, 21.417], [8.736, 8.418, 22.987], [3.485, 1.41, 22.995], [7.63, 1.387, 19.12], [3.537, 6.726, 19.347], [7.479, 4.925, 21.401], [2.576, 1.457, 19.326], [4.636, 10.16, 23.421], [5.881, 5.17, 17.985], [9.882, 10.168, 23.413], [8.732, 1.417, 22.984], [7.476, 1.418, 21.399], [1.141, 10.279, 19.704], [4.173, 1.423, 17.903], [10.205, 1.421, 21.6], [4.95, 1.411, 21.599], [3.574, 10.104, 19.507], [8.726, 10.142, 19.331], [4.955, 4.914, 21.608], [3.485, 8.409, 22.996], [6.139, 3.111, 19.766], [4.693, 6.791, 17.508], [8.733, 4.917, 22.987], [10.317, 6.652, 17.737], [6.067, 10.163, 21.888], [1.056, 3.204, 19.843], [7.846, 1.564, 15.224], [0.934, 8.295, 17.849], [2.229, 1.422, 21.411], [4.953, 8.411, 21.605], [10.174, 3.321, 15.928], [7.443, 6.669, 23.366], [1.352, 1.833, 17.711], [0.824, 6.668, 21.896], [6.072, 6.664, 21.893], [3.488, 4.911, 23.001], [10.25, 3.184, 18.334], [6.786, 6.635, 19.849], [0.311, 10.104, 15.76], [6.821, 2.852, 17.491], [8.043, 9.253, 12.632], [0.948, 4.852, 17.789], [1.959, 3.823, 16.075], [5.764, 2.651, 13.474], [5.251, 4.816, 14.566], [10.407, 10.281, 17.919], [9.152, 1.63, 17.659], [0.848, 3.757, 11.989], [10.682, 8.428, 14.287], [6.89, 0.262, 17.408], [7.541, 9.39, 15.106], [5.395, 6.66, 15.663], [10.072, 6.816, 15.826], [7.769, 7.167, 15.573], [10.182, 1.271, 14.694], [6.059, 8.262, 17.86], [2.292, 4.795, 14.144], [4.053, 1.465, 14.313], [7.363, 4.85, 15.114], [8.696, 7.559, 13.632]]}, "notes_on_the_results": {"known_limit": "Where our DFT code holds a lanthanide's 4f shell in the core, it uses pslibrary's PAW files with an added f projector. That projector was set by agreement with VASP, so a repeat in VASP isn't wholly independent. "}, "run_times": ["melt and quench of 2 cells with the learned potential PET-MAD, 64 runs (164 atoms): 2,476 to 5,236 s each on 4 vCPUs (AMD EPYC, Intel Xeon).", "r²SCAN relaxation in VASP, 128 runs (164 atoms): 1,748 to 6,874 s each on 16 vCPUs (AMD EPYC, Intel Xeon).", "HSE06 single point in VASP, 4 runs (164 atoms): 1,313 to 2,103 s each on 16 vCPUs (AMD EPYC, Intel Xeon)."]}